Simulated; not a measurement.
{"formula": "ScMg2Sn2", "space_group": "Cmcm", "property": "optical response and colour of a metal", "method": {"name": "r²SCAN", "program": "dft", "known_error": "In our tests on 21 metals, its reflectance near 633 nm missed the measured one by 4 percentage points in the median, but by 19 to 28 in copper, TiN and AuAl₂, and in an earlier test by 38 in VN."}, "notes": ["The spectrum is that of independent particles, without local fields or spin–orbit coupling. The free electrons' damping isn't calculated, but taken as 0.1 eV. The transitions between bands are smeared by 0.1 eV, and their lifetimes, which would smooth peaks and dips, are left out.", "A reflectance is a flat surface's at normal incidence, and the colour is that of its mirror reflection in daylight. They and ε are means over polarisations. The film is free-standing and has that mean ε, and the sunlight is AM1.5G. The sphere is far smaller than the wavelength, and a value for a range is a mean over photon energy. The dip is the lowest clear local minimum from 390 to 750 nm, and its place is only rough.", "The lowest plasmon is taken as the first energy at which ε₁ rises through zero with an ε₂ under 2, or under 5 if that zero is sharp. The strongest peak of energy loss can lie far higher. Over 8 eV ε₁ often grazes zero, so the plasmon can be many eV wide, and another zero could have counted. Its energy hasn't been tested against measurement."], "values": {"unscreened_plasma_energy_of_free_electrons_eV": 4.28, "least_unscreened_plasma_energy_over_polarisations_eV": 3.52, "polarisation_of_plasmon_and_onset": "along c", "lowest_plasmon_eV": 13.48, "interband_onset_eV": null, "reflectance_percent": {"450 nm": 65, "550 nm": 66, "633 nm": 66, "650 nm": 65}, "permittivity_at_633_nm": {"ε1": -8.4, "ε2": 32}, "dip_in_reflectance": {"wavelength_nm": 740, "reflectance_percent": 63}, "interband_ε2": {"0.5 eV": 90, "0.75 eV": 55, "1 eV": 42, "1.25 eV": 37, "1.5 eV": 35, "2 eV": 31, "3 eV": 16, "5 eV": 4.9}, "plasmonic_quality_−ε1/ε2_at_633_nm": 0.26, "colour_CIELAB": {"L*": 85, "a*": 1, "b*": 1, "C*": 1}, "sunlight_absorbed_by_an_opaque_piece_percent": 33, "daylight_through_a_10_nm_film_percent": 16, "width_of_hyperbolic_range_eV": 0.0, "absorption_of_a_small_sphere_in_water_um2_per_um3": {"400 to 700 nm": 11, "700 to 1350 nm": 4.1}, "mean_interband_ε2_from_800_to_2500_nm": 48}, "structure": {"cell": {"a": 4.331, "b": 24.293, "c": 4.324}, "sites": [["Sc", "4c", 0, 0.1544, 0.25], ["Mg", "4c", 0, 0.5483, 0.25], ["Mg", "4c", 0, 0.9523, 0.25], ["Sn", "4c", 0, 0.3684, 0.25], ["Sn", "4c", 0, 0.7495, 0.25]], "relaxed_in": "r²SCAN", "starting_structure": "a calculated one from the Alexandria database"}, "ground_state": {"method": "r²SCAN", "program": "dft", "energy_above_hull_meV_per_atom": 119, "magnetic_order": "none"}, "notes_on_the_results": {"notes": ["The free electrons' plasma energy is 4.28 eV (4.4 along a, 3.5 along b and 4.8 along c). The plasmon is given for light polarised along c, where the crystal conducts best. That polarisation's ε₁ first rises through zero at 1.20 eV, but with an ε₂ of 30 that is too damped to count as a plasmon. The lowest zero that is sharp, or has little loss, is the plasmon at 13.48 eV.", "For light polarised along c, the ε₂ of the transitions between bands is already over 1 at 0.3 eV, the lowest energy that is looked at, so no onset is given. A clear window, in which it stays under 1 just above the plasmon, is looked for only where the plasmon lies under 5 eV.", "At 633 nm, depending on the polarisation, it reflects 64% along a, 72% along b and 64% along c, a contrast of 8 points.", "The absorption of a small sphere of it in water has no strong, clear peak between 0.5 and 5 eV, but rises to 90 μm² per μm³ by 5 eV. The sphere's plasmon needs ε₁ near −3.5 and a small ε₂.", "From 1.51 eV to 1.91 eV, ε₁ is negative for one polarisation and positive for another, and that is the widest of several such stretches. But to count as hyperbolic it has to be larger in size than ε₂ in both, and no such range is 0.05 eV wide. Within that stretch it comes nearest at 1.80 eV, where ε is 3.6 + 31i along a, −16 + 35i along b and −1.3 + 30i along c."]}, "run_times": {"this_property": ["r²SCAN single point with independent-particle optics (10 atoms, 256 k-points, 128-point k-mesh for the optics, 135 bands, k·p interpolation between the k-points): 2.1 min on 4 vCPUs (AMD EPYC)."]}}